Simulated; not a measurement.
{"formula": "Al2Te5", "space_group": "C2/m", "property": "point defect", "of": {"defect": "Te vacancy", "site": ["Te", "4i", 0.4116, 0, 0.1242]}, "method": {"name": "DD-RSH-CAM supercell at one k-point, with the atoms held where r²SCAN+rVV10 left them after a search in PBEsol, and corrected for its size", "program": "VASP 6.6.1, with our DFT code for the band gap and the permittivities, and pydefect 0.10.1 for the correction", "known_error": "Seven anion vacancies' levels were 0.2 eV from measured ones on average."}, "notes": ["Charges from +2 to −2 were calculated, in a supercell of 49 atoms whose images lie 9.9 Å apart. There, at one mean-value k-point, away from Γ, VASP relaxed 17 defect structures with PBEsol, and then, with r²SCAN+rVV10, the best at each charge that the defect held. A relaxation stops, often at its first step in the second functional, once it is predicted to gain under 4 meV more in the first or 8 meV in the second, and that gain is counted. One that runs out of steps may have up to 50 meV left. The size correction (after Kumagai and Oba) uses a static permittivity of 8 to 55 by axis. Of three sites it is on the one that is lowest at a charge of 0, by 0.33 and 1.36 eV in PBEsol. Its other charges were started only there, and on another site its levels may differ.", "The remaining notes are on the crystal's structure and ground state.", "Without spin–orbit coupling, a narrow gap in r²SCAN+rVV10 of a compound of Sb, Te, Hg or Tl can be too wide as well as too narrow."], "caution": "Some of these results are doubtful; see the notes after them.", "structure": {"cell": {"a": 13.705, "b": 4.168, "c": 9.945, "beta": 126.79}, "sites": [["Al", "4i", 0.3726, 0, 0.5972], ["Te", "2a", 0, 0, 0], ["Te", "4i", 0.182, 0, 0.607], ["Te", "4i", 0.4116, 0, 0.1242]], "relaxed_in": "r²SCAN+rVV10", "starting_structure": "a calculated one from the Materials Project"}, "values": {"host_band_gap_eV": 1.48, "stable_charges": null, "transition_levels": [{"charges": "+1/0", "above_valence_band_eV": null, "below_conduction_band_eV": null}, {"charges": "0/-2", "above_valence_band_eV": 1.01, "below_conduction_band_eV": 0.46}]}, "ground_state": {"method": "r²SCAN+rVV10", "program": "our DFT code", "energy_above_hull_meV_per_atom": 0, "magnetic_order": "none"}, "notes_on_the_results": {"notes": ["VASP then ran DD-RSH-CAM on five of the defect's structures and on the perfect cell, with the atoms held. Those are the states that were stable in r²SCAN or might become so, and the hybrid hasn't tested any other charge. The valence-band top is the perfect cell's highest level, moved by r²SCAN's step from its k-point to the true top, and the gap of 1.5 eV is DD-RSH-CAM's by our DFT code. These values leave out spin–orbit coupling, which narrows the ground state's gap by 0.03 eV. DD-RSH-CAM's share of exact exchange falls from 100% at short range to 10% at long range, which is the inverse of the crystal's electronic permittivity, and is half way between at 0.4 Å.", "A carrier is widely spread in the hybrid. In so small a cell its exchange with itself and the size correction then make its level too deep, so that isn't settled.", "A charge of +2 isn't counted, since its last carriers are probably the band's own, which only so small a cell holds near the defect.", "As the Fermi level rises through the gap, the defect's charge seems to go from +2 to +1, then 0, then −2. (+2/+1) isn't settled, and came out 0.01 eV above the valence-band top and 1.47 eV below the conduction-band bottom. (+1/0) isn't settled, and came out 0.13 eV above the valence-band top and 1.35 eV below the conduction-band bottom. (0/−2) lies 1.01 eV above the valence-band top and 0.46 eV below the conduction-band bottom. It takes more than one electron at once, but there the charge −1 lies 0.02 eV higher, so near that a negative U isn't shown.", "Counting from the valence-band top, the study from r²SCAN+rVV10's energies, in HSE06's gap of 1.4 eV, has (+2/0) at 0.02 eV; (0/−1) at 0.88 eV; (−1/−2) at 0.99 eV. That puts (+2/0) 1.40 eV, (0/−1) 0.54 eV and (−1/−2) 0.44 eV below HSE06's conduction-band bottom. Not all of that study's levels are settled.", "At a charge of 0, its nearest Al (at first 2.57 Å away) moves about 0.1 Å inwards, and its 2 nearest Te (at first 3.02 Å away) move by up to 0.1 Å outwards and 0.8 Å inwards. At a charge of +1, with one unpaired electron and 58% of the atoms' spin on two Te, its nearest Al (at first 2.57 Å away) moves about 0.1 Å inwards, and its 2 nearest Te (at first 3.02 Å away) move by up to 0.1 Å outwards and 0.6 Å inwards. At a charge of −2, its nearest Al (at first 2.57 Å away) moves about 0.5 Å inwards, and its 2 nearest Te (at first 3.02 Å away) move about 0.5 Å inwards. At a charge of +2, its nearest Al (at first 2.57 Å away) moves about 0.15 Å inwards, and its 2 nearest Te (at first 3.02 Å away) move about 0.25 Å inwards.", "At a charge of +1 a carrier has a wide orbital, which in so small a cell gains up to 0.16 eV too much by exchange with itself, so it may be bound that much less.", "That near the valence-band top, and at so high a charge, (+2/+1) may not lie in the gap at all, given the error of the correction for the cell's size.", "The study in r²SCAN has these doubts, which the hybrid hasn't tested. A separate search, for the crystal's doping limits, found this defect lower, with a formation energy at the valence-band top of 0.85 eV at a charge of +3, 0.65 eV at +2, 1.86 eV at −1 and 2.19 eV at −2, though perhaps on another site. So a stable charge or a level may be missing or wrong here."]}, "run_times": {"this_property": ["Our DFT code, r²SCAN DFPT permittivity and Born charges with their ground state (7 atoms, 81 k-points, 192-point k-mesh for the density and further k-points of its own for the field's response): 43 s on 16 vCPUs (AMD EPYC).", "Our DFT code, RPA@r²SCAN dielectric matrix at one q-point with its ground state (7 atoms, 3 k-points, 949 empty bands, 150 eV screening cutoff): 12 s on 16 vCPUs (AMD EPYC).", "Our DFT code, DD-RSH-CAM single point (7 atoms, 81 k-points): 1.8 min on 16 vCPUs (AMD EPYC).", "Our DFT code, DD-RSH-CAM's screened stand-in single point with band energies (7 atoms, 81 k-points, bands at 8 k-points): 4.1 min on 16 vCPUs (AMD EPYC).", "Our DFT code, r²SCAN single point, 2 runs (7 atoms): 9 s (48 k-points) and 14 s (180 k-points) on 4 vCPUs (AMD EPYC).", "Our DFT code, r²SCAN single point with band energies, 4 runs (7 atoms): from 9 s (48 k-points, bands at 10 k-points) to 16 s (48 k-points, bands at 61 k-points) on 4 vCPUs (AMD EPYC), summing to 54 s.", "Our DFT code, HSE06 single point with band energies (7 atoms, 81 k-points, bands at 8 k-points): 2.5 min on 16 vCPUs (AMD EPYC).", "Our DFT code, r²SCAN DFPT Γ-point phonons, permittivity and Born charges with their ground state (7 atoms, 81 k-points, 192-point k-mesh for the density and further k-points of its own for the field's response): 77 s on 16 vCPUs (AMD EPYC).", "pydefect, finite-size charge corrections, 20 runs: 2 to 4 s each on 4 vCPUs, summing to 57 s.", "Its runs, timed or not, include those on the perfect crystal, and the semilocal search for the defect's structures."]}}